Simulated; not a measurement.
{"formula": "La2YScSb4", "space_group": "P2/m", "property": "plasma frequency and Fermi velocity", "method": {"name": "r²SCAN+rVV10", "program": "The DFT code and BoltzTraP2 26.3.1", "known_error": "In our tests on 28 metals, its plasma frequencies missed the measured ones by 13% in the median and were mostly too high, most of all in the magnets Fe and FeSn, at 1.7 and 2.6 times the measured."}, "notes": ["The sums over the Fermi surface are at 300 K, without spin–orbit coupling. The plasma frequency is Drude's, unscreened. All electrons are taken to have one mean free path λ, which isn't calculated. Correlations that make electrons heavier are left out."], "caution": "Some of these results are doubtful; see the notes after them.", "values": {"plasma_frequency_eV": 1.63, "rms_fermi_velocity_1e5_m_per_s": 5.24, "resistivity_times_mean_free_path_1e-16_ohm_m2": 100, "lowest_plasma_frequency_eV": 1.55, "highest_plasma_frequency_eV": 1.78, "resistivity_times_mean_free_path_along_best_axis_1e-16_ohm_m2": 86.9, "resistivity_times_mean_free_path_along_worst_axis_1e-16_ohm_m2": 110}, "structure": {"cell": {"a": 7.671, "b": 4.45, "c": 7.705, "beta": 109.59}, "sites": [["La", "1a", 0, 0, 0], ["La", "1f", 0, 0.5, 0.5], ["Y", "1e", 0.5, 0.5, 0], ["Sc", "1g", 0.5, 0, 0.5], ["Sb", "2m", 0.2684, 0, 0.7497], ["Sb", "2n", 0.2731, 0.5, 0.2641]], "relaxed_in": "r²SCAN+rVV10", "starting_structure": "a calculated one from the Alexandria database"}, "ground_state": {"method": "r²SCAN+rVV10", "program": "dft", "energy_above_hull_meV_per_atom": 27, "magnetic_order": "none"}, "notes_on_the_results": {"notes": ["The plasma frequency is 1.78 eV at 4° from [10−1], 1.57 at 3° from [101] and 1.55 along b, with a root mean square of 1.63. On their own k-mesh, these sums have 0.12 states per eV and atom at the Fermi level.", "The resistivity times λ is 86.9 × 10⁻¹⁶ Ω m² at 3° from [10−1], 108 at 3° from [101] and 110 along b, with a harmonic mean of 100.", "A check of the slopes at some points suggests that the interpolation makes the plasma frequency about 4% too low."]}, "run_times": {"this_property": ["r²SCAN+rVV10 single point with band energies, 17 runs (8 atoms, 200 k-points): from 12 s (bands at 91 k-points) to 68 s (bands at 2,255 k-points) on 16 vCPUs (AMD EPYC), summing to 12 min.", "BoltzTraP2, band interpolation and Boltzmann transport, 4 runs (8 atoms, 5 bands): from 3 s (91 irreducible k-points) to 12 s (1,743 irreducible k-points) on 4 vCPUs (AMD EPYC), summing to 22 s.", "BoltzTraP2, band interpolation and Boltzmann transport, 2 runs (8 atoms, 5 bands): 53 s (4,666 irreducible k-points) and 12 min (13,530 irreducible k-points) on 32 vCPUs (AMD EPYC).", "Together these used 10 vCPU-hours."]}}